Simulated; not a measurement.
{"formula": "Tl2InI3", "space_group": "Immm", "property": "electric field gradients and quadrupole couplings", "method": {"name": "r²SCAN+rVV10", "program": "dft", "known_error": "In our tests on 74 crystals, 83 quadrupole couplings of various elements lay typically 10% from the measured ones, and within 25% four times in five, though small ones can be far off."}, "notes": ["The gradients are for atoms at rest. Vzz is the tensor's principal value of largest size. A coupling is the size of eQVzz/h, for the isotope's tabulated quadrupole moment Q (Stone, IAEA, INDC(NDS)-0833, 2021). A site's number counts its element's sites in the structure's order.", "Spin–orbit coupling is left out, which can move the gradients at and beside Tl, In and I. In our tests it moved some heavy elements' by next to nothing, and Bi's in Bi₂Se₃ by over half.", "We haven't compared a gradient at Tl with measurement, so the known error doesn't cover it.", "The remaining notes are on the crystal's structure and ground state.", "Without spin–orbit coupling, the gap in r²SCAN+rVV10 of a halide of Tl or Pb is typically about 10% too narrow.", "With spin–orbit coupling a gap in r²SCAN+rVV10 is usually too narrow, so it needn't be nearer the real one than the gap without."], "structure": {"cell": {"a": 4.903, "b": 6.931, "c": 14.696}, "sites": [["Tl", "4i", 0, 0, 0.3326], ["In", "2a", 0, 0, 0], ["I", "2d", 0.5, 0, 0.5], ["I", "4j", 0.5, 0, 0.1649]], "relaxed_in": "r²SCAN+rVV10", "starting_structure": "a calculated one from the Alexandria database"}, "values": {"sites": {"Tl": {"Vzz_1e21_V_per_m2": -0.136, "asymmetry": 0.65}, "In": {"Vzz_1e21_V_per_m2": 0.138, "asymmetry": 0.75, "isotope": "115In", "quadrupole_coupling_size_MHz": 2.57, "highest_NQR_line_MHz": 0.408}, "I1": {"Vzz_1e21_V_per_m2": 1.95, "asymmetry": 0.17, "Vzz_axis": "along b (towards a neighbouring In)", "isotope": "127I", "quadrupole_coupling_size_MHz": 32.5, "highest_NQR_line_MHz": 9.7}, "I2": {"Vzz_1e21_V_per_m2": -0.99, "asymmetry": 0.23, "Vzz_axis": "along b (towards a neighbouring Tl)", "isotope": "127I", "quadrupole_coupling_size_MHz": 16.4, "highest_NQR_line_MHz": 4.88}}}, "ground_state": {"method": "r²SCAN+rVV10", "program": "dft", "energy_above_hull_meV_per_atom": 35, "magnetic_order": "none"}, "notes_on_the_results": {"notes": ["By Löwdin's projections, I1's p orbital along the axis of Vzz holds 1.73 electrons, and the two across it 1.74 each on average; I2's p orbital along the axis of Vzz holds 1.74 electrons, and the two across it 1.74 each on average. These counts move charge from anions to cations, so they compare only between sites with like neighbours, and to about 0.03 electron. In our tests an imbalance of under 0.2 electron followed the gradient poorly."]}, "run_times": {"this_property": ["r²SCAN+rVV10 single point with electric field gradients (6 atoms, 144 k-points): 22 s on 4 vCPUs (Intel Xeon).", "r²SCAN+rVV10 single point (6 atoms, 144 k-points): 23 s on 4 vCPUs (Intel Xeon).", "Together these used 3.0 vCPU-minutes."]}}